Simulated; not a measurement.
{"formula": "BiBO3", "space_group": "P2_1/c", "property": "point defect", "of": {"defect": "N on O's site", "site": ["O", "4e", 0.2614, 0.0223, 0.363]}, "method": {"name": "r²SCAN supercell at one k-point, searched from several starting structures in PBEsol, corrected for its size, and set against HSE06's band edges", "program": "VASP 6.6.1, with our DFT code for the band edges and the permittivity, and pydefect 0.10.1 for the correction", "known_error": "Twenty-four acceptors' levels were 0.26 eV from measured ones on average, and mostly too deep; formation energies were 0.5 eV off for Schottky and Frenkel pairs, nearly all in halides, and a like calculation of neutral oxygen vacancies was 0.8 eV off."}, "notes": ["N₂ and O₂ are taken as no richer than at 1000 K and 1 bar, and all else is at 0 K.", "The remaining notes are on the crystal's structure and ground state.", "With spin–orbit coupling a gap in r²SCAN is usually too narrow, so it needn't be nearer the real one than the gap without."], "caution": "Some of these results are doubtful; see the notes after them.", "structure": {"cell": {"a": 6.616, "b": 5.052, "c": 8.321, "beta": 109.25}, "sites": [["Bi", "4e", 0.2414, 0.2395, 0.1237], ["B", "4e", 0.2895, 0.7472, 0.8878], ["O", "4e", 0.1651, 0.6229, 0.4663], ["O", "4e", 0.2614, 0.0223, 0.363], ["O", "4e", 0.4296, 0.615, 0.3281]], "relaxed_in": "r²SCAN", "starting_structure": "a measured one from the Crystallography Open Database"}, "values": {"host_band_gap_eV": 4.43, "stable_charges": [1, 0, -1], "transition_levels": [{"charges": "+1/0", "above_valence_band_eV": 0.3, "below_conduction_band_eV": 4.13}, {"charges": "0/-1", "above_valence_band_eV": 1.11, "below_conduction_band_eV": 3.32}], "formation_energy_with_fermi_level_at_valence_band_top_eV": {"+1": 3.12, "0": 3.42, "-1": 4.52}, "formation_energy_with_fermi_level_in_mid_gap_eV": 2.31, "growth_for_these_energies": {"favours_the_defect": "most", "chemical_potentials_from_elements_at_0_K_eV": {"N": -1.03, "O": -2.21}, "in_equilibrium_with": ["elemental Bi", "N₂ gas at 1000 K and 1 bar", "solid Bi₄O₃(BO₃)₂ from the Materials Project", "solid Bi₃B₅O₁₂ from the Materials Project"]}, "unpaired_electrons": {"+1": 0, "0": 1, "-1": 0}, "capture_of_a_carrier": {"charge_before": 0, "captures": "electron", "zero_phonon_line_eV": 3.32, "relaxation_energy_eV": 1.1, "mean_phonon_energy_meV": 66, "huang_rhys_factor": 16.5, "classical_barrier_to_nonradiative_capture_eV": 1.13, "emission_peak_if_radiative_eV": 2.22, "emission_width_at_300_K_eV": 0.69}}, "ground_state": {"method": "r²SCAN", "program": "our DFT code", "energy_above_hull_meV_per_atom": 0, "magnetic_order": "none"}, "notes_on_the_results": {"notes": ["Charges from +1 to −1 were calculated, in a supercell of 80 atoms whose images lie 10.1 Å apart. There, at one mean-value k-point, away from Γ, VASP relaxed eleven defect structures with PBEsol, and then, with r²SCAN, the best at each charge that the defect held. A relaxation stops, often at its first step in the second functional, once it is predicted to gain under 4 meV more in the first or 8 meV in the second, and that gain is counted. One that runs out of steps may have up to 50 meV left. The size correction (after Kumagai and Oba) uses a static permittivity of 12 to 24 by axis. Of three sites it is on the one that is lowest at a charge of −1, by 0.13 and 0.16 eV in PBEsol. Its other charges were started only there, and on another site its levels may differ.", "Aligned by the mean electrostatic potential, HSE06's valence-band top lies 0.51 eV below r²SCAN's, and its conduction-band bottom 0.25 eV above r²SCAN's, whose gap is 3.67 eV with the supercell's settings. These values leave out spin–orbit coupling, which narrows the ground state's gap by 0.46 eV. Unless it is said below, a deep level stays put while those edges move, so its depth changes by that edge's shift.", "At a charge of −1, it has 1 B at 1.43 Å and 2 Bi at 2.17 to 2.23 Å, where O had 1 B at 1.38 Å and 1 Bi at 2.24 Å. At a charge of 0, with one unpaired electron and 69% of the atoms' spin on one N, it has 1 B at 1.45 Å, where O had 1 B at 1.38 Å. At a charge of +1, it has 1 B at 1.44 Å and 1 Bi at 2.19 Å, where O had 1 B at 1.38 Å, and lies 0.3 Å off the site.", "At a charge of 0 the defect can capture an electron from the conduction-band bottom, which frees 3.32 eV. The atoms then move, by 3.9 amu^½ Å in mass-weighted distance, and give 1.10 eV to phonons, so the emission peaks at 2.22 eV. Of that relaxation, 0.35 eV is the correction for the cell's size, mostly for the ions' polarisation beyond it. The motion and its forces are only those within the cell. By the forces that set off that motion, the phonons' mean energy is 66 meV, and so the Huang–Rhys factor is 17. That makes the band 0.63 eV wide at half its height in the cold, and 0.69 eV at 300 K. The two states' parabolas cross 1.1 eV up, which is the classical barrier to capture without light. Any error in HSE06's gap passes into these energies. Stiff modes rule the phonons' mean energy, so the Huang–Rhys factor is a lower bound. The electron is taken from its band's edge, though by this method it first traps itself in this crystal, by 0.75 eV, which would lower the zero-phonon line by as much. In our tests in GaN, this method's emission peaks were 0.15 to 0.9 eV too low.", "The level (+1/0) lies inside r²SCAN's own valence band, and would leave the gap if it moved with that edge to HSE06's. Only the nearest neighbours are listed, so longer bonds may be left out. In such a compound of Bi, HSE06's gap may be too wide as well as too narrow, and the levels' depths err with it. The edges' error also passes into the formation energies of charged states, and of those with a shallow or localised carrier.", "The remaining notes are on the crystal's structure and ground state.", "Without spin–orbit coupling, a wide gap in r²SCAN of an oxide of Bi is typically within about 10% of the measured edge of absorption."]}, "run_times": {"this_property": ["Our DFT code, r²SCAN single point, 2 runs (20 atoms): 7 s (36 k-points) and 19 s (150 k-points) on 4 vCPUs.", "Our DFT code, HSE06 single point with band energies (20 atoms, 24 k-points, bands at 3 k-points): 1.8 min on 16 vCPUs (Intel Xeon).", "Our DFT code, r²SCAN single point with band energies (20 atoms, 72 k-points, bands at 4 k-points): 21 s on 4 vCPUs (AMD EPYC).", "Our DFT code, r²SCAN DFPT Γ-point phonons, permittivity and Born charges with their ground state (20 atoms, 36 k-points, further k-points of its own for the field's response): 41 s on 16 vCPUs (AMD EPYC).", "pydefect, finite-size charge corrections, 12 runs: 2 to 3 s each on 4 vCPUs (AMD EPYC), summing to 25 s.", "Its runs, timed or not, include those on the perfect crystal, and any on an element, but not those behind its hull of competing phases."]}}